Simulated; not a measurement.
{"material": "amorphous In₀.₈La₀.₂O₁.₅ on monolayer MoTe₂", "family": "amorphous insulators on monolayer channels", "design": {"channel": "MoTe2", "host": "In", "guest": "La", "share": 0.2, "nitrogen": 0}, "what": "one periodic stack of amorphous In₀.₈La₀.₂O₁.₅ and monolayer MoTe₂, with two interfaces", "formula": "In48La12Mo12H8O94Te24", "method": "A stack is periodic, with one perfect trigonal prismatic sheet of 12 formula units between the two faces of a film of the insulator. The film was melted and quenched alone by the learned potential PET-MAD, with every mass set to 25 u, and four hydrogens on each face, which extra anions balance (two H₂O in an oxide). Restraints kept it within 21 Å, the anions apart, and each hydrogen on an anion near its face. That potential, with D3's dispersion, laid the sheet on the film and set the stack's height. Then r²SCAN+rVV10 relaxed its atoms for up to about eight steps at Γ, and r²SCAN at one other k-point lined up the sheet and the film's middle by the potentials at their atoms. The insulator's edges are medians over 6 cells of the glass alone, which PET-MAD quenched and r²SCAN relaxed. They are from PBE0 with 1/ε∞ of exact exchange, in one snapshot of PET-MAD's zero-point and 300 K vibrations. The sheet is cut from the 2H crystal, as r²SCAN+rVV10 relaxes that. Its edges are the free sheet's in HSE06, each moved as spin–orbit coupling moves r²SCAN's. The code is our DFT code, but for the crystal, the spin–orbit shifts and the glass's ε∞, which are VASP's.", "check_against_measurements": {"summary": "This method failed its check, against 20 barriers for holes by photoemission on MoS₂ and WS₂ of one or more layers. A change of insulator was 1.31 eV off (root mean square), where 0.5 was allowed and predicting no change gives 1.28. The values were 1.0 eV off, and the worst, one each of TiO₂ and ZnO, 2.5 eV. Three changes of channel on silica were 0.95 eV off, against 0.57. Six conduction edges by internal photoemission were from 0.4 eV too low to 1.4 eV too high. These figures are from before hydrogen was tethered to the anions in the melt. The channel's gap, which the barrier for electrons subtracts, is unchecked, as are the density, the permittivity and the bonds.", "properties": {}}, "caveats": ["The barriers rest on the dipoles of the film's faces, which the potential and the assumed amount of hydrogen set, and the standard errors leave that out. The potential feels no long-range field, and nothing keeps a film unpolarised. So a stack's barriers are for the film's middle, between faces whose own can differ by 2 eV. An insulator that is grown on a sheet may meet it quite differently, and its screening of the sheet's gap isn't included.", "A stack has a gap if r²SCAN gives it over 0.3 eV at its one k-point. The others are averaged in, and the mean is unsound if they are the majority.", "By our own rule, a cell is partly crystallised if its cations' strongest Bragg peak is over half a perfect crystal's. Glassy ones have 0.15 to 0.4 of it, and some lie between.", "The hybrid's gaps of these glasses can miss those of real films by about 2 eV either way. Silica's is 9.9 eV against a measured 8.9 (Afanas'ev and Stesmans, 2000).", "The quick quench leaves defects in some films, such as molecules of water, or silicon with under four anions."], "this_stack": {"electron_barrier_ev": -0.101, "hole_barrier_ev": 1.907, "r2scan_gap_at_one_k_point_ev": 1.325}, "mean_of_all_stacks": {"electron_barrier_ev": 0.03, "hole_barrier_ev": 1.776, "percent_with_a_gap": 100.0}, "partly_crystallised": false, "strongest_bragg_peak_of_the_cations": 0.434, "closest_pair_across_without_hydrogen": {"atoms": "Te–O", "angstrom": 2.55}, "hydrogens_on_no_anion": 0, "oxygens_with_two_or_more_hydrogens": 0, "quench_ps": 15.3, "structure_from_learned_potential": {"lattice_angstrom": [[12.271, 0.0, 0.0], [-6.135, 10.627, 0.0], [0.0, 0.0, 26.078]], "sites_fractional": [["Mo", 0.1605, 0.6762, 0.0526], ["Te", 0.8301, 0.3427, 0.9813], ["Te", 0.8273, 0.3422, 0.1193], ["Mo", 0.3258, 0.0069, 0.0515], ["Te", 0.9961, 0.6759, 0.9821], ["Te", 0.9914, 0.6741, 0.1199], ["Mo", 0.1636, 0.1763, 0.051], ["Te", 0.8296, 0.8426, 0.9803], ["Te", 0.8275, 0.8427, 0.1193], ["Mo", 0.3275, 0.5073, 0.0511], ["Te", 0.9979, 0.1782, 0.9825], ["Te", 0.9944, 0.1748, 0.119], ["Mo", 0.4942, 0.8419, 0.0501], ["Te", 0.1609, 0.5107, 0.9841], ["Te", 0.1615, 0.5084, 0.1209], ["Mo", 0.4947, 0.3443, 0.05], ["Te", 0.1609, 0.0081, 0.982], ["Te", 0.1605, 0.0086, 0.1201], ["Mo", 0.6625, 0.6778, 0.0495], ["Te", 0.3276, 0.3424, 0.9813], ["Te", 0.3292, 0.3418, 0.1201], ["Mo", 0.8276, 0.0075, 0.0497], ["Te", 0.4923, 0.674, 0.981], ["Te", 0.4957, 0.676, 0.1184], ["Mo", 0.6636, 0.1752, 0.05], ["Te", 0.325, 0.8405, 0.9824], ["Te", 0.3298, 0.8429, 0.1208], ["Mo", 0.828, 0.5086, 0.05], ["Te", 0.4924, 0.1733, 0.9827], ["Te", 0.4967, 0.1773, 0.1173], ["Mo", 0.9938, 0.8422, 0.0508], ["Te", 0.6619, 0.51, 0.9811], ["Te", 0.6613, 0.5113, 0.118], ["Mo", 0.9948, 0.3435, 0.0516], ["Te", 0.6606, 0.0073, 0.981], ["Te", 0.6619, 0.0076, 0.1186], ["O", 0.8017, 0.8378, 0.5364], ["In", 0.251, 0.1735, 0.5093], ["O", 0.5736, 0.3902, 0.3408], ["O", 0.8044, 0.1236, 0.7631], ["O", 0.4974, 0.6696, 0.5355], ["O", 0.9349, 0.361, 0.25], ["In", 0.612, 0.2564, 0.2284], ["O", 0.9304, 0.3104, 0.6842], ["O", 0.5609, 0.0743, 0.8058], ["O", 0.673, 0.3962, 0.7661], ["In", 0.6768, 0.5537, 0.2946], ["In", 0.9187, 0.852, 0.7791], ["In", 0.9053, 0.1216, 0.6918], ["O", 0.0407, 0.3242, 0.7947], ["In", 0.369, 0.9834, 0.792], ["In", 0.4389, 0.4982, 0.6504], ["In", 0.7307, 0.937, 0.485], ["O", 0.8443, 0.5449, 0.3183], ["In", 0.5337, 0.0499, 0.4738], ["O", 0.8474, 0.1771, 0.8693], ["In", 0.768, 0.5568, 0.7058], ["O", 0.3423, 0.0169, 0.485], ["O", 0.4221, 0.8972, 0.7312], ["O", 0.0208, 0.9263, 0.6143], ["O", 0.0138, 0.9584, 0.3155], ["O", 0.3449, 0.5313, 0.4525], ["O", 0.3464, 0.1146, 0.7444], ["In", 0.7385, 0.8144, 0.6746], ["O", 0.058, 0.6792, 0.6143], ["O", 0.1746, 0.6246, 0.6984], ["O", 0.4265, 0.1824, 0.2467], ["In", 0.4166, 0.7203, 0.474], ["O", 0.4435, 0.3145, 0.5015], ["In", 0.9464, 0.1375, 0.8121], ["O", 0.2284, 0.2747, 0.2995], ["In", 0.1859, 0.1026, 0.7871], ["O", 0.0626, 0.0445, 0.5122], ["O", 0.5342, 0.7832, 0.7754], ["In", 0.6624, 0.6656, 0.5691], ["In", 0.0096, 0.4733, 0.4134], ["O", 0.6067, 0.2269, 0.5028], ["In", 0.9835, 0.8834, 0.4678], ["In", 0.7447, 0.3628, 0.3513], ["O", 0.2562, 0.9327, 0.6559], ["O", 0.4558, 0.9014, 0.611], ["O", 0.8266, 0.9311, 0.7341], ["In", 0.9009, 0.5055, 0.2465], ["O", 0.8229, 0.0871, 0.5399], ["O", 0.3429, 0.1498, 0.3477], ["O", 0.9616, 0.6433, 0.7319], ["O", 0.6781, 0.8468, 0.2559], ["O", 0.8521, 0.9285, 0.4294], ["In", 0.1556, 0.1136, 0.3602], ["In", 0.6566, 0.0123, 0.5941], ["O", 0.7805, 0.0511, 0.3336], ["O", 0.7195, 0.0899, 0.4421], ["La", 0.1843, 0.0917, 0.6613], ["In", 0.5522, 0.6258, 0.762], ["O", 0.998, 0.3152, 0.4581], ["O", 0.518, 0.4765, 0.5819], ["O", 0.302, 0.304, 0.789], ["O", 0.4846, 0.0634, 0.3958], ["In", 0.005, 0.5069, 0.6577], ["O", 0.5275, 0.5375, 0.8339], ["O", 0.0464, 0.6899, 0.2527], ["O", 0.5022, 0.5111, 0.2648], ["O", 0.4446, 0.7279, 0.3347], ["O", 0.2621, 0.2325, 0.4287], ["O", 0.7963, 0.984, 0.6336], ["In", 0.4014, 0.7086, 0.5958], ["La", 0.7587, 0.272, 0.8103], ["O", 0.2762, 0.7122, 0.5366], ["In", 0.4079, 0.3166, 0.2922], ["O", 0.3897, 0.5676, 0.7185], ["O", 0.5598, 0.9232, 0.5182], ["O", 0.2178, 0.7885, 0.7827], ["O", 0.8097, 0.45, 0.6553], ["O", 0.1713, 0.4817, 0.3774], ["O", 0.6685, 0.3411, 0.8774], ["O", 0.0183, 0.4361, 0.579], ["In", 0.4012, 0.0455, 0.3045], ["La", 0.4903, 0.2724, 0.4213], ["O", 0.1415, 0.6477, 0.8774], ["In", 0.1376, 0.3604, 0.5821], ["O", 0.6744, 0.1367, 0.2076], ["O", 0.2626, 0.0247, 0.8448], ["O", 0.3575, 0.8057, 0.4217], ["In", 0.7893, 0.5508, 0.4707], ["O", 0.7285, 0.3862, 0.4274], ["O", 0.0746, 0.1568, 0.7293], ["O", 0.8984, 0.3279, 0.3597], ["O", 0.6519, 0.208, 0.3044], ["O", 0.1926, 0.3953, 0.8946], ["O", 0.262, 0.5462, 0.8037], ["In", 0.26, 0.6814, 0.354], ["La", 0.7201, 0.5365, 0.8381], ["In", 0.8418, 0.9324, 0.2964], ["O", 0.7842, 0.6886, 0.6427], ["O", 0.9276, 0.4759, 0.831], ["La", 0.5397, 0.2887, 0.5762], ["O", 0.0554, 0.1885, 0.6208], ["O", 0.487, 0.9475, 0.2731], ["In", 0.1853, 0.355, 0.4356], ["In", 0.1372, 0.7857, 0.7048], ["In", 0.3349, 0.4403, 0.8444], ["O", 0.3158, 0.1265, 0.5795], ["In", 0.709, 0.7264, 0.4106], ["In", 0.94, 0.0214, 0.5738], ["O", 0.9443, 0.5099, 0.4841], ["O", 0.059, 0.2124, 0.3748], ["O", 0.5367, 0.2189, 0.6686], ["In", 0.0918, 0.4601, 0.8513], ["In", 0.3341, 0.6993, 0.751], ["La", 0.5668, 0.9284, 0.3636], ["O", 0.1202, 0.943, 0.4078], ["In", 0.4739, 0.3049, 0.7285], ["O", 0.5939, 0.8026, 0.431], ["O", 0.7573, 0.7297, 0.3322], ["O", 0.8781, 0.7129, 0.4258], ["O", 0.2607, 0.8697, 0.3347], ["O", 0.0581, 0.7865, 0.5211], ["O", 0.7816, 0.5863, 0.548], ["O", 0.6178, 0.5607, 0.457], ["In", 0.7358, 0.2597, 0.6677], ["O", 0.9379, 0.1271, 0.2556], ["La", 0.8241, 0.2797, 0.5141], ["In", 0.62, 0.9709, 0.757], ["O", 0.5667, 0.7123, 0.6348], ["O", 0.2276, 0.5938, 0.2753], ["O", 0.6461, 0.0628, 0.6815], ["In", 0.2811, 0.9271, 0.4133], ["O", 0.9132, 0.7252, 0.8369], ["O", 0.0103, 0.0186, 0.8272], ["In", 0.8835, 0.1619, 0.3999], ["In", 0.9332, 0.7406, 0.5878], ["In", 0.078, 0.6129, 0.5389], ["In", 0.4504, 0.0187, 0.6714], ["O", 0.5684, 0.4953, 0.7044], ["O", 0.745, 0.6822, 0.7597], ["O", 0.2286, 0.336, 0.5212], ["O", 0.7142, 0.4519, 0.2296], ["La", 0.1857, 0.382, 0.7278], ["La", 0.1009, 0.3584, 0.3021], ["La", 0.4833, 0.6952, 0.2557], ["La", 0.2569, 0.9089, 0.5641], ["In", 0.7919, 0.1713, 0.2699], ["O", 0.2869, 0.5158, 0.6187], ["In", 0.0365, 0.6682, 0.8128], ["O", 0.087, 0.6533, 0.384], ["O", 0.3279, 0.31, 0.6778], ["O", 0.6977, 0.2024, 0.5912], ["La", 0.0053, 0.7675, 0.3433], ["O", 0.0917, 0.9258, 0.7398], ["In", 0.4392, 0.4822, 0.5047], ["H", 0.5472, 0.0018, 0.2468], ["H", 0.962, 0.1312, 0.2201], ["H", 0.0775, 0.736, 0.2211], ["H", 0.1809, 0.6255, 0.2567], ["H", 0.2303, 0.7025, 0.8718], ["H", 0.8531, 0.1551, 0.9041], ["H", 0.5983, 0.2773, 0.8964], ["H", 0.3122, 0.0831, 0.8714]]}, "structure_after_r2scan": {"lattice_angstrom": [[12.271, 0.0, 0.0], [-6.135, 10.627, 0.0], [0.0, 0.0, 26.078]], "sites_fractional": [["Mo", 0.2427, 0.7459, 0.053], ["Te", 0.8954, 0.411, 0.9786], ["Te", 0.8939, 0.4141, 0.1225], ["Mo", 0.3747, 0.0597, 0.0527], ["Te", 0.0614, 0.7457, 0.988], ["Te", 0.0577, 0.7453, 0.113], ["Mo", 0.2437, 0.2458, 0.0512], ["Te", 0.8944, 0.9109, 0.9769], ["Te", 0.8929, 0.9122, 0.1225], ["Mo", 0.3771, 0.5614, 0.0519], ["Te", 0.0616, 0.2456, 0.9876], ["Te", 0.0596, 0.2432, 0.113], ["Mo", 0.5592, 0.9299, 0.0528], ["Te", 0.229, 0.5805, 0.9804], ["Te", 0.2274, 0.5783, 0.1243], ["Mo", 0.56, 0.4295, 0.0511], ["Te", 0.2275, 0.0787, 0.9797], ["Te", 0.2239, 0.0777, 0.1239], ["Mo", 0.7439, 0.7461, 0.0502], ["Te", 0.3929, 0.413, 0.9789], ["Te", 0.3935, 0.4106, 0.124], ["Mo", 0.8785, 0.0604, 0.049], ["Te", 0.559, 0.7468, 0.9892], ["Te", 0.5609, 0.7459, 0.1138], ["Mo", 0.7449, 0.2444, 0.0516], ["Te", 0.3912, 0.9101, 0.9802], ["Te", 0.393, 0.9117, 0.1255], ["Mo", 0.8765, 0.5623, 0.0501], ["Te", 0.5577, 0.242, 0.9904], ["Te", 0.5609, 0.2461, 0.1113], ["Mo", 0.0592, 0.9279, 0.0505], ["Te", 0.7258, 0.5784, 0.9783], ["Te", 0.7276, 0.5813, 0.1225], ["Mo", 0.0616, 0.4281, 0.0515], ["Te", 0.7234, 0.0764, 0.9799], ["Te", 0.7321, 0.0778, 0.1235], ["O", 0.7888, 0.819, 0.5368], ["In", 0.2347, 0.159, 0.5084], ["O", 0.5546, 0.3712, 0.34], ["O", 0.8053, 0.1093, 0.7718], ["O", 0.4792, 0.6493, 0.5352], ["O", 0.9073, 0.3312, 0.2493], ["In", 0.587, 0.2381, 0.2252], ["O", 0.9235, 0.2999, 0.6808], ["O", 0.5656, 0.0628, 0.8109], ["O", 0.6723, 0.3798, 0.7618], ["In", 0.6589, 0.5335, 0.2932], ["In", 0.8997, 0.8466, 0.7798], ["In", 0.8736, 0.1025, 0.6952], ["O", 0.0096, 0.3409, 0.7888], ["In", 0.3756, 0.9781, 0.7953], ["In", 0.4249, 0.4798, 0.652], ["In", 0.7169, 0.9198, 0.4839], ["O", 0.8261, 0.5234, 0.3171], ["In", 0.5127, 0.0268, 0.4758], ["O", 0.8975, 0.2184, 0.8723], ["In", 0.7633, 0.5481, 0.706], ["O", 0.3215, 0.9925, 0.487], ["O", 0.4288, 0.8903, 0.7348], ["O", 0.0229, 0.9103, 0.6107], ["O", 0.9942, 0.9388, 0.3153], ["O", 0.3282, 0.5158, 0.4508], ["O", 0.3475, 0.1168, 0.7557], ["In", 0.7197, 0.7956, 0.6725], ["O", 0.0498, 0.6692, 0.612], ["O", 0.1684, 0.6166, 0.697], ["O", 0.4011, 0.1633, 0.2447], ["In", 0.4021, 0.7044, 0.474], ["O", 0.4276, 0.2972, 0.4998], ["In", 0.9825, 0.1649, 0.8112], ["O", 0.2067, 0.2537, 0.2991], ["In", 0.1775, 0.08, 0.7946], ["O", 0.0493, 0.0234, 0.5101], ["O", 0.5208, 0.7627, 0.7819], ["In", 0.6446, 0.6445, 0.5671], ["In", 0.9911, 0.4555, 0.4125], ["O", 0.5884, 0.2072, 0.5023], ["In", 0.9672, 0.8621, 0.4659], ["In", 0.7251, 0.3416, 0.3497], ["O", 0.2556, 0.9286, 0.66], ["O", 0.4553, 0.8849, 0.6137], ["O", 0.7868, 0.9057, 0.7352], ["In", 0.8788, 0.4799, 0.2452], ["O", 0.8127, 0.0699, 0.5387], ["O", 0.3243, 0.1304, 0.3465], ["O", 0.9552, 0.641, 0.7332], ["O", 0.6545, 0.8319, 0.2583], ["O", 0.8362, 0.9082, 0.4287], ["In", 0.1362, 0.0939, 0.3597], ["In", 0.6512, 0.9968, 0.593], ["O", 0.7607, 0.0331, 0.3332], ["O", 0.7028, 0.0733, 0.4429], ["La", 0.1683, 0.0829, 0.6647], ["In", 0.5397, 0.607, 0.7637], ["O", 0.982, 0.2988, 0.4572], ["O", 0.4988, 0.4554, 0.5819], ["O", 0.2123, 0.267, 0.8043], ["O", 0.4656, 0.043, 0.3979], ["In", 0.0001, 0.4986, 0.6552], ["O", 0.5036, 0.4969, 0.8301], ["O", 0.0206, 0.666, 0.2479], ["O", 0.4833, 0.4931, 0.2648], ["O", 0.4246, 0.7082, 0.333], ["O", 0.2453, 0.215, 0.4272], ["O", 0.7903, 0.9677, 0.6325], ["In", 0.3851, 0.69, 0.5961], ["La", 0.7689, 0.2683, 0.8096], ["O", 0.264, 0.6983, 0.5369], ["In", 0.3874, 0.2985, 0.2921], ["O", 0.3786, 0.5542, 0.7194], ["O", 0.5471, 0.9033, 0.5182], ["O", 0.2141, 0.7849, 0.781], ["O", 0.8058, 0.4431, 0.6545], ["O", 0.1517, 0.4615, 0.3757], ["O", 0.6662, 0.3275, 0.8762], ["O", 0.0083, 0.4244, 0.5773], ["In", 0.3724, 0.0228, 0.3006], ["La", 0.4723, 0.2496, 0.4198], ["O", 0.1341, 0.6506, 0.8772], ["In", 0.1237, 0.3445, 0.5809], ["O", 0.6379, 0.1071, 0.2059], ["O", 0.2489, 0.9917, 0.8476], ["O", 0.3391, 0.7847, 0.4206], ["In", 0.7709, 0.5309, 0.47], ["O", 0.7092, 0.3673, 0.4261], ["O", 0.0484, 0.1488, 0.7269], ["O", 0.8795, 0.3104, 0.3596], ["O", 0.6322, 0.1911, 0.301], ["O", 0.1829, 0.4091, 0.8992], ["O", 0.249, 0.5366, 0.8045], ["In", 0.2407, 0.6602, 0.3531], ["La", 0.7194, 0.5245, 0.8377], ["In", 0.8212, 0.9119, 0.2969], ["O", 0.7744, 0.6758, 0.6426], ["O", 0.911, 0.4839, 0.8349], ["La", 0.5236, 0.2716, 0.5749], ["O", 0.0542, 0.1721, 0.6162], ["O", 0.4631, 0.9276, 0.2729], ["In", 0.1685, 0.3383, 0.4336], ["In", 0.1295, 0.7783, 0.7056], ["In", 0.3171, 0.4314, 0.8477], ["O", 0.3004, 0.1166, 0.5804], ["In", 0.6925, 0.7081, 0.4094], ["In", 0.9321, 0.0044, 0.5729], ["O", 0.9266, 0.4915, 0.4836], ["O", 0.0391, 0.192, 0.3745], ["O", 0.5277, 0.1994, 0.6672], ["In", 0.0772, 0.4607, 0.8524], ["In", 0.3265, 0.69, 0.7526], ["La", 0.5464, 0.9096, 0.3622], ["O", 0.1038, 0.9235, 0.4064], ["In", 0.4804, 0.2922, 0.7262], ["O", 0.5779, 0.7858, 0.4295], ["O", 0.7406, 0.7098, 0.3308], ["O", 0.8596, 0.6915, 0.4242], ["O", 0.2397, 0.8493, 0.3337], ["O", 0.0381, 0.7655, 0.5188], ["O", 0.7628, 0.5639, 0.5479], ["O", 0.6031, 0.5484, 0.4591], ["In", 0.7301, 0.2521, 0.6655], ["O", 0.9111, 0.0998, 0.2531], ["La", 0.8077, 0.2615, 0.5123], ["In", 0.6232, 0.9535, 0.764], ["O", 0.5507, 0.6912, 0.6333], ["O", 0.2025, 0.572, 0.2748], ["O", 0.6575, 0.0591, 0.6853], ["In", 0.2629, 0.9058, 0.4135], ["O", 0.9032, 0.7255, 0.8379], ["O", 0.996, 0.0089, 0.8275], ["In", 0.8641, 0.1451, 0.3987], ["In", 0.9158, 0.7204, 0.5866], ["In", 0.0663, 0.599, 0.5362], ["In", 0.4512, 0.0005, 0.6724], ["O", 0.5623, 0.4823, 0.7031], ["O", 0.7334, 0.666, 0.7616], ["O", 0.2133, 0.3214, 0.5188], ["O", 0.6941, 0.434, 0.228], ["La", 0.1664, 0.3759, 0.727], ["La", 0.0769, 0.3353, 0.3005], ["La", 0.4627, 0.675, 0.2537], ["La", 0.2264, 0.8976, 0.5673], ["In", 0.7624, 0.1417, 0.2663], ["O", 0.2712, 0.4963, 0.6202], ["In", 0.0319, 0.6758, 0.8143], ["O", 0.0706, 0.6366, 0.3844], ["O", 0.3187, 0.2956, 0.6859], ["O", 0.6856, 0.1849, 0.5903], ["La", 0.9867, 0.7466, 0.3412], ["O", 0.0781, 0.921, 0.7406], ["In", 0.4212, 0.4642, 0.5032], ["H", 0.5199, 0.9797, 0.2452], ["H", 0.9388, 0.1042, 0.2181], ["H", 0.0483, 0.7092, 0.2153], ["H", 0.1591, 0.6063, 0.2553], ["H", 0.2234, 0.7029, 0.8716], ["H", 0.8602, 0.1601, 0.9003], ["H", 0.5821, 0.2603, 0.8841], ["H", 0.2754, 0.0287, 0.8812]]}, "definitions": "The barrier for holes is the channel's valence edge less the insulator's, and that for electrons is the insulator's conduction edge less the channel's. By our own rule, the glass's valence edge passes over one filled level for every 20 anions, which in oxides usually puts it 0.2 to 0.7 eV under the highest, and with nitrogen can put it further. Its conduction edge passes over up to as many empty levels that are spread over fewer than ten atoms.", "run_times": ["r²SCAN and HSE06 on the channel in our DFT code, 2 runs (3 to 12 atoms): 17 to 235 s each on 16 vCPUs (AMD EPYC, Intel Xeon).", "melt, quench and vibrations of the glass with PET-MAD, 6 runs (110 atoms): 834 to 1,153 s each on 4 vCPUs (Intel Xeon).", "r²SCAN relaxation of the glass in our DFT code, 6 runs (110 atoms): 163 to 472 s each on 16 vCPUs (AMD EPYC, Intel Xeon).", "levels of the glass in our DFT code, once with HSE06 and twice with dielectric-dependent PBE0, 6 runs (110 atoms): 335 to 518 s each on 16 vCPUs (AMD EPYC).", "melt and quench of the film with PET-MAD, 16 runs (162 atoms): 1,438 to 3,337 s each on 4 vCPUs (AMD EPYC, Intel Xeon).", "relaxation of the sheet on the film with PET-MAD and D3, 16 runs (198 atoms): 345 to 1,039 s each on 4 vCPUs (AMD EPYC, Intel Xeon).", "r²SCAN+rVV10 relaxation of the stack in our DFT code, 16 runs (198 atoms): 108 to 291 s each on 16 vCPUs (AMD EPYC, Intel Xeon)."]}